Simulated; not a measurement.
{"formula": "Sc3B4", "space_group": "Immm", "property": "electric field gradients and quadrupole couplings", "method": {"name": "r²SCAN", "program": "dft", "known_error": "These runs use the DFT code's usual PAW data, as the ground state did."}, "notes": ["The gradients are for atoms at rest. Vzz is the tensor's principal value of largest size. A coupling is the size of eQVzz/h, for the isotope's tabulated quadrupole moment Q (Stone, IAEA, INDC(NDS)-0833, 2021). A site's number counts its element's sites in the structure's order.", "The gradients are those of the magnetic state, whose order, uneven filling of the orbitals or slight distortion can give a site a gradient or an asymmetry that the structure's symmetry forbids. Where it makes a site's atoms differ, the largest is given. An NQR line leaves out the hyperfine field of that order, which would split it.", "The remaining notes are on the crystal's structure and ground state.", "r²SCAN can give a metal moments that are too large, or that the real one lacks, and can choose the wrong order."], "caution": "Some of these results are doubtful; see the notes after them.", "values": {"sites": {"Sc1": {"Vzz_1e21_V_per_m2": -1.08, "asymmetry": 0.61, "isotope": "45Sc", "quadrupole_coupling_size_MHz": 5.76, "highest_NQR_line_MHz": 1.19}, "Sc2": {"Vzz_1e21_V_per_m2": -1.47, "asymmetry": 0.36, "isotope": "45Sc", "quadrupole_coupling_size_MHz": 7.8, "highest_NQR_line_MHz": 1.65}, "B1": {"Vzz_1e21_V_per_m2": 0.48, "asymmetry": 0.11, "Vzz_axis": "along b", "isotope": "11B", "quadrupole_coupling_size_MHz": 0.471, "highest_NQR_line_MHz": 0.236}, "B2": {"Vzz_1e21_V_per_m2": -0.4, "asymmetry": 0.59, "Vzz_axis": "along a", "isotope": "11B", "quadrupole_coupling_size_MHz": 0.397, "highest_NQR_line_MHz": 0.21}}}, "structure": {"cell": {"a": 3.168, "b": 3.538, "c": 14.931}, "sites": [["Sc", "2a", 0, 0, 0], ["Sc", "4j", 0.5, 0, 0.1793], ["B", "4i", 0, 0, 0.4391], ["B", "4j", 0.5, 0, 0.3792]], "relaxed_in": "r²SCAN", "starting_structure": "a calculated one from the Alexandria database"}, "ground_state": {"method": "r²SCAN", "program": "dft", "energy_above_hull_meV_per_atom": 67, "magnetic_order": "ferromagnetic"}, "notes_on_the_results": {"notes": ["By Löwdin's projections in the DFT code, B1's p orbital along the axis of Vzz holds 0.92 electrons, and the two across it 0.87 each on average; B2's p orbital along the axis of Vzz holds 0.87 electrons, and the two across it 0.96 each on average. These counts move charge from anions to cations, so they compare only between sites with like neighbours, and to about 0.03 electron. In our tests an imbalance of under 0.2 electron followed the gradient poorly.", "At Sc1 and Sc2, a coarser mesh of k-points may change the gradient by up to a quarter, or by 0.04 × 10²¹ V/m² where it is small."]}, "run_times": {"this_property": ["r²SCAN single point with electric field gradients (7 atoms, 5,120 k-points, spin-polarised): 3.3 min on 4 vCPUs (Intel Xeon).", "r²SCAN single point with electric field gradients on a coarser k-mesh as a check (7 atoms, 2,352 k-points, spin-polarised): 1.7 min on 4 vCPUs (Intel Xeon).", "r²SCAN single point, 2 runs (7 atoms, 1,024 k-points, spin-polarised): 20 to 24 s each on 16 vCPUs (AMD EPYC).", "Together these used 32 vCPU-minutes."]}}